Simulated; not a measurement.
{"formula": "Zr3SeCl7", "space_group": "P3m1", "property": "orbital make-up of the electronic states", "method": {"name": "r²SCAN+rVV10, with Löwdin's projections of the states", "program": "our DFT code", "known_error": "In our tests on 61 crystals, our DFT code and VASP agreed within 0.05 eV on a centre and 1 point on a share nine times in ten, but another choice of orbitals often changes a share by 10 to 60% of itself, and typically moves a centre by 0.1 eV, or by 0.3 for an early metal's d and 0.7 for a metal's p."}, "notes": ["Our DFT code projects the states on free atoms' orbitals, made orthogonal by Löwdin's method, and our own script averages over energy, so counts and shares are approximate.", "A shell's centre is the mean energy of the middle 80% of its filled states, over all its element's atoms, and its marks are the means around their 10% and 90% points. Its count includes its share of the bonds, so a formally empty shell has one too.", "Energies are from the valence-band top, and states are counted down to −17 eV. A shell may have gaps between its marks, so its centre is a mean and needn't be a level. Weight in a distant band can pull a mark far out, and the centre too.", "The shares of the highest filled and the lowest empty state are means over any states that are degenerate with them. Those within 0.3 eV can differ, since a flatter band nearby can outweigh that state.", "The rest of the states lies in shells that aren't named, such as most elements' outer s, or in no orbital, as between the atoms. Most metals' empty p shells aren't projected on, so their neighbours' counts and shares take in part of that weight.", "These states are calculated without spin–orbit coupling, which would split Se 4p.", "The remaining notes are on the crystal's structure and ground state.", "Without a U, the gap in r²SCAN+rVV10 of a compound with moments on an open d shell can be several times too narrow.", "r²SCAN+rVV10 can choose the wrong magnetic order, or give one to a crystal that really has none."], "caution": "The crystal's structure or ground state is in some doubt; see the notes after the results.", "structure": {"cell": {"a": 7.231, "c": 6.188}, "sites": [["Zr", "3d", 0.1503, 0.8497, 0], ["Se", "1a", 0, 0, 0.2941], ["Cl", "1b", "1/3", "2/3", 0.7649], ["Cl", "3d", 0.4973, 0.5027, 0.2202], ["Cl", "3d", 0.8324, 0.1676, 0.7501]], "relaxed_in": "r²SCAN+rVV10", "starting_structure": "a calculated one from the Alexandria database"}, "values": {"filled_shells": {"Zr 4d": {"electrons_per_atom": 2.7, "centre_eV": null, "lower_mark_eV": null, "upper_mark_eV": -0.1}, "Se 4p": {"electrons_per_atom": 4.4, "centre_eV": -2.86, "lower_mark_eV": -4.7, "upper_mark_eV": -2.1}, "Cl 3p": {"electrons_per_atom": 5.4, "centre_eV": -4.67, "lower_mark_eV": -5.9, "upper_mark_eV": -3.3}}, "shares_within_0.3_eV_of_the_valence_band_top_percent": {"Zr 4d": 84, "Cl 3p": 9, "Se 4p": 4, "the rest": 3}, "shares_within_0.3_eV_of_the_conduction_band_bottom_percent": {"Zr 4d": 80, "Cl 3p": 9, "Se 4p": 7, "the rest": 4}, "shares_of_the_highest_filled_state_percent": {"Zr 4d": 83, "Cl 3p": 10, "Se 4p": 4, "the rest": 3}, "shares_of_the_lowest_empty_state_percent": {"Zr 4d": 79, "Cl 3p": 10, "Se 4p": 6, "the rest": 5}}, "ground_state": {"method": "r²SCAN+rVV10", "program": "our DFT code", "energy_above_hull_meV_per_atom": 3, "magnetic_order": "antiferromagnetic"}, "notes_on_the_results": {"notes": ["Part of Zr 4d lies far down, among the s bands, which pull its lower mark down to −10.2 eV, and can pull its centre too, which comes out at −3.54 eV, so neither is given as a value.", "The remaining notes are on the crystal's structure and ground state.", "In its magnetic order, a distortion shifts atoms by up to 0.01 Å, which is averaged out in the structure that is given."]}, "run_times": {"this_property": ["Our DFT code, r²SCAN+rVV10 single point with density of states (22 atoms, 60 k-points, 360-point k-mesh for the density of states, spin-polarised): 4.5 min on 16 vCPUs (Intel Xeon)."]}}